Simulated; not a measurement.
{"formula": "Nb2PtAl", "space_group": "P4/mmm", "property": "plasma frequency and Fermi velocity", "method": {"name": "r²SCAN", "program": "The DFT code and BoltzTraP2 26.3.1", "known_error": "In our tests on 28 metals, its plasma frequencies missed the measured ones by 13% in the median and were mostly too high, most of all in the magnets Fe and FeSn, at 1.7 and 2.6 times the measured."}, "notes": ["BoltzTraP2 interpolated the bands from 715 irreducible k-points. The sums over the Fermi surface are at 300 K, without spin–orbit coupling. The plasma frequency is Drude's, unscreened. All electrons are taken to have one mean free path λ, which isn't calculated. Correlations that make electrons heavier are left out."], "values": {"plasma_frequency_eV": 5.93, "rms_fermi_velocity_1e5_m_per_s": 5.78, "resistivity_times_mean_free_path_1e-16_ohm_m2": 8.75, "lowest_plasma_frequency_eV": 5.03, "highest_plasma_frequency_eV": 6.33, "resistivity_times_mean_free_path_along_best_axis_1e-16_ohm_m2": 7.6, "resistivity_times_mean_free_path_along_worst_axis_1e-16_ohm_m2": 12.5}, "structure": {"cell": {"a": 3.841, "c": 4.422}, "sites": [["Nb", "2e", 0, 0.5, 0.5], ["Pt", "1a", 0, 0, 0], ["Al", "1c", 0.5, 0.5, 0]], "relaxed_in": "r²SCAN", "starting_structure": "a calculated one from the Alexandria database"}, "ground_state": {"method": "r²SCAN", "program": "dft", "energy_above_hull_meV_per_atom": 80, "magnetic_order": "none"}, "notes_on_the_results": {"notes": ["The plasma frequency is 6.33 eV in the ab plane and 5.03 along c, with a root mean square of 5.93. On their own k-mesh, these sums have 0.66 states per eV and atom at the Fermi level.", "The resistivity times λ is 7.60 × 10⁻¹⁶ Ω m² in the ab plane and 12.5 along c, with a harmonic mean of 8.75."]}, "run_times": {"this_property": ["r²SCAN single point with band energies, 5 runs (4 atoms, 686 k-points): from 6 s (bands at 120 k-points) to 15 s (bands at 715 k-points) on 4 vCPUs (AMD EPYC), summing to 55 s.", "BoltzTraP2, band interpolation and Boltzmann transport, 3 runs (4 atoms, 5 bands): from 8 s (120 irreducible k-points) to 12 s (715 irreducible k-points) on 4 vCPUs (AMD EPYC), summing to 29 s.", "Together these used 5.6 vCPU-minutes."]}}